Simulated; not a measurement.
{"formula": "LaPdPt", "space_group": "Cmcm", "property": "relaxed structure and formation energy", "method": {"name": "r²SCAN", "program": "our DFT code", "known_error": "On alloys and other crystals with few anions or none in our tests, it missed measured formation enthalpies by 0.05 eV per atom and volumes by 1.5% on average. Its competing phases and elements may have used any of our builds. Put on one zero, their energies agreed within 0.13 meV per atom in nine of ten, but about one magnetic run in fifty ended in another state."}, "notes": ["A learned potential took the relaxation's first steps, and DFT finished it. No distortion of lower symmetry was looked for, except any that an order of spins or orbitals brings, so the crystal may be unstable against one.", "The values with spin–orbit coupling rest on a further run, with no atom moved. All the others leave it out. In our tests on six compounds, our DFT code and VASP differed by 0.01 eV per atom on average in the coupling's effect on the formation energy.", "The hull is built from a list of measured and predicted phases of these elements, in the same method. Most of those were relaxed by a learned potential and then loosely by DFT, which in a few left the potential's cell as it was.", "In our tests the cohesive energies of 22 transition metals missed by 0.4 eV per atom on average, and a compound carries its elements' errors in proportion.", "The states at the Fermi level are averaged over about 0.1 eV.", "The formation energy is relative to double hcp La, fcc Pd (ferromagnetic in r²SCAN, unlike the real metal; the moments lower that metal by about 10 meV per Pd atom) and fcc Pt."], "values": {"formation_energy_eV_per_atom": -0.988, "energy_above_hull_meV_per_atom": 49, "cohesive_energy_eV_per_atom": 5.56, "band_gap_eV": 0.0, "states_at_fermi_level_per_eV_per_atom": 0.31, "unenhanced_sommerfeld_coefficient_mJ_per_K2_per_mol_of_atoms": 0.74, "density_g_per_cm3": 11.6, "volume_Å3_per_atom": 21.01, "magnetic_order": "none", "formation_energy_with_spin_orbit_eV_per_atom": -0.967, "band_gap_with_spin_orbit_eV": 0.0, "states_at_fermi_level_with_spin_orbit_per_eV_per_atom": 0.31, "dimensions_of_bonding": 3, "is_polar": false, "nearest_neighbours_Å": {"Pd–Pt": 2.82, "La–Pd": 2.85}, "neighbours": {"La": "5 Pd (1 at 2.85, 2 at 3.00 and 2 at 3.05 Å), 6 Pt (4 at 3.20 and 2 at 3.47 Å) and 4 La at 3.86 Å", "Pd": "4 Pt at 2.82 Å and 5 La (1 at 2.85, 2 at 3.00 and 2 at 3.05 Å)", "Pt": "4 Pd at 2.82 Å, 2 Pt at 2.89 Å and 6 La (4 at 3.20 and 2 at 3.47 Å)"}, "shortest_distances_of_other_pairs_Å": {"Pd–Pd": 3.55}, "lowest_mixture_of_other_formulas": [{"formula": "LaPd3", "space_group": "Pm-3m", "share_of_atoms": 0.444, "formation_energy_eV_per_atom": -0.82, "structure_is_from": "the Materials Project"}, {"formula": "La3Pt4", "space_group": "R-3", "share_of_atoms": 0.428, "formation_energy_eV_per_atom": -1.23, "structure_is_from": "the Materials Project"}, {"formula": "La7Pt16", "space_group": "I-42m", "share_of_atoms": 0.128, "formation_energy_eV_per_atom": -1.148, "structure_is_by_analogy": true}], "energy_above_that_mixture_meV_per_atom": 49}, "structure": {"cell": {"a": 4.38, "b": 9.955, "c": 5.782}, "sites": [["La", "4c", 0, 0.3167, 0.25], ["Pd", "4c", 0, 0.6034, 0.25], ["Pt", "4a", 0, 0, 0]], "relaxed_in": "r²SCAN", "before_relaxation": {"source": "a calculated one from the Alexandria database", "space_group": "Cmcm", "cell": {"a": 4.414, "b": 9.952, "c": 5.818}, "sites": [["La", "4c", 0, 0.3163, 0.25], ["Pd", "4c", 0, 0.6048, 0.25], ["Pt", "4a", 0, 0, 0]]}}, "notes_on_the_results": {"notes": ["Another structure of this formula, one from Alexandria in space group Imma, lies 2 meV per atom below the crystal, which counts as a tie, and its volume is about 5% smaller.", "No lower state came from starting with parallel spins."]}, "run_times": {"relaxation_and_ground_state": ["The learned potential PET-MAD, first guess at the structure, which DFT may not use (6 atoms): 10 s on 4 vCPUs (AMD EPYC).", "Our DFT code, r²SCAN single point, 5 runs (6 atoms): from 9 s (240 k-points, spin-polarised, light settings) to 46 s (756 k-points) on 4 vCPUs (Intel Xeon), summing to 1.7 min.", "Our DFT code, r²SCAN relaxation (6 atoms, 300 k-points, 6 steps): 54 s on 4 vCPUs (Intel Xeon).", "Our DFT code, r²SCAN single point with band energies (6 atoms, 384 k-points, bands at 302 k-points): 6 s on 16 vCPUs (AMD EPYC).", "Our DFT code, r²SCAN single point with density of states (6 atoms, 162 k-points, 1,296-point k-mesh for the density of states): 21 s on 4 vCPUs (Intel Xeon).", "Our DFT code, r²SCAN+SOC single point with density of states (6 atoms, 162 k-points, 1,296-point k-mesh for the density of states): 23 s on 16 vCPUs (Intel Xeon).", "Together these used 20 vCPU-minutes."]}}